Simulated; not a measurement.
{"formula": "MnRu6Si5", "space_group": "Cmmm", "property": "plasma frequency and Fermi velocity", "method": {"name": "r²SCAN", "program": "The DFT code and BoltzTraP2 26.3.1", "known_error": "In our tests on 28 metals, its plasma frequencies missed the measured ones by 13% in the median and were mostly too high, most of all in the magnets Fe and FeSn, at 1.7 and 2.6 times the measured."}, "notes": ["BoltzTraP2 interpolated the bands from 901 irreducible k-points. The sums over the Fermi surface are at 300 K, without spin–orbit coupling. The plasma frequency is Drude's, unscreened. All electrons are taken to have one mean free path λ, which isn't calculated. Correlations that make electrons heavier are left out.", "These are the figures of the magnetic order that is given, and can change much with that order.", "The remaining notes are on the crystal's structure and ground state.", "r²SCAN can give a metal moments that are too large, or that the real one lacks, and can choose the wrong order."], "structure": {"cell": {"a": 4.127, "b": 12.423, "c": 5.845}, "sites": [["Mn", "2a", 0, 0, 0], ["Ru", "4l", 0, 0.5, 0.2602], ["Ru", "8n", 0, 0.17, 0.2533], ["Si", "2d", 0, 0, 0.5], ["Si", "4i", 0, 0.3377, 0], ["Si", "4j", 0, 0.3323, 0.5]], "relaxed_in": "r²SCAN", "starting_structure": "a calculated one from the Alexandria database"}, "values": {"plasma_frequency_eV": 3.28, "rms_fermi_velocity_1e5_m_per_s": 4.69, "resistivity_times_mean_free_path_1e-16_ohm_m2": 23.3, "lowest_plasma_frequency_eV": 2.62, "highest_plasma_frequency_eV": 4.17, "resistivity_times_mean_free_path_along_best_axis_1e-16_ohm_m2": 13.5, "resistivity_times_mean_free_path_along_worst_axis_1e-16_ohm_m2": 41.1}, "ground_state": {"method": "r²SCAN", "program": "dft", "energy_above_hull_meV_per_atom": 5, "magnetic_order": "antiferromagnetic"}, "notes_on_the_results": {"notes": ["The plasma frequency is 4.17 eV along a, 2.83 along c and 2.62 along b, with a root mean square of 3.28. On their own k-mesh, these sums have 0.23 states per eV and atom at the Fermi level.", "The resistivity times λ is 13.5 × 10⁻¹⁶ Ω m² along a, 33.1 along c and 41.1 along b, with a harmonic mean of 23.3."]}, "run_times": {"this_property": ["r²SCAN single point with band energies, 9 runs (24 atoms, 288 k-points, spin-polarised): from 33 s (bands at 60 k-points) to 2.2 min (bands at 320 k-points) on 16 vCPUs (AMD EPYC), summing to 13 min.", "BoltzTraP2, band interpolation and Boltzmann transport, 4 runs (24 atoms): from 5 s (14 bands, 60 irreducible k-points) to 10 s (16 bands, 901 irreducible k-points) on 4 vCPUs (AMD EPYC), summing to 26 s.", "Together these used 3.5 vCPU-hours."]}}